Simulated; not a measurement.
{"what": "The least recoil energy that knocks H off a surface, as in sputtering and in the ion step of plasma atomic layer etching", "surface": "a rearranged form of amorphous Al₂O₃ with OH", "kick": "It's given to the H atom, along the outward normal.", "series": "Other records change the material, its ending, the modifier, its coverage, the kicked atoms or the angle.", "method": "Born–Oppenheimer molecular dynamics in plane-wave PAW DFT, with r²SCAN in VASP, a cutoff of 400 eV and no dipole correction. It has Γ alone, Gaussian smearing of 0.08 eV, whose free energy it follows, and the PAW files Al, H and O.", "search": "The kicked atoms are given one common velocity, and the rest start still, at 0 K. Velocity Verlet moves them on VASP's forces, with no thermostat and a time step that keeps each move under about 0.1 Å. As bonds stretch, the electrons are solved again from spin-polarised starts, and a lower state is taken. A trial near the threshold then goes back to about where that state became the lower. The energy that it still gains is added to the outward motion of the kicked atoms and their ligands. A trial ends once the leading atom has turned back, or has come clear, with whatever it carries, by 2.5 Å more than the covalent radii's sum and at least 4 Å, or by 0.8 Å less once it's over the whole slab and pulled by under 0.2 eV/Å. One that does neither in 1.6 ps or 700 steps, or that nears the slab's next image, counts as not leaving. One that is clear counts as leaving if it has energy to spare. That is its kinetic energy along the normal, less the binding that remains and the numerical drift of the total energy, of which a hot molecule, or one with atoms that weren't kicked, is charged only its rise's share. The binding comes from the slab and the fragment calculated apart, each neutral and as it stands. Kicks are tried until one that takes it off and one that doesn't lie within 6%. That assumes that a stronger kick never does less, which can fail where the atom runs into others or can take them with it. Where that seemed likely, a weaker kick was tried too.", "limits": "This is one site and one direction, and counts only the first flight. What leaves is taken to be neutral, and the electrons stay in their lowest state that was found. Their total spin is free to change, which a real flight may be too quick for, and would then cost more. There are no vibrations, which would spread the threshold, and no spin–orbit coupling, which would lower it for a heavy open-shell atom. It isn't the ion energy at which sputtering begins, since an ion passes on only part of its energy, and that has to be turned outwards.", "check_against_measurements": "Three thresholds in r²SCAN were checked against electron-beam damage. A threshold's largest part is the energy to free an atom, which was checked by 24 elements' cohesive energies, without zero-point or spin–orbit terms. In r²SCAN those are a mean of 0.36 eV (6%) off, and the differences between elements 0.51 eV (25%), of which 94% have the right sign. The three thresholds meet the marks that were set beforehand, and those differences miss theirs, of 20%. Neither check has a surface of this sort, so it's unchecked.", "slab": "Al₃₆H₁₄O₆₁, over 111 Å². The slab was cut from a glass that the learned potential PET-MAD-S 1.6 quenched from the melt, and that r²SCAN+rVV10 relaxed to zero stress. Its lower part is held, and carries three split water molecules. That potential placed the water, and annealed the slab, and r²SCAN+rVV10 then chose among several forms. This is one patch of 1.1 nm² of one glass, whose sites differ from each other and from other patches'. All that, and any count in its name, describes the surface as it was first made. A further search with nothing added, on learned potentials and then in DFT, found a rearranged form, which is the start here. Its energy against the first, in eV a cell, is -0.96 in r²SCAN+rVV10, -0.97 in RPBE and -1.06 in rev-vdW-DF2. Back bonds broken: 7 Al–O. New ones: 8 Al–O. It has 2 fewer OH and 1 more H₂O. Some H has gone into the slab, down to 3.7 Å under its top cation. A real surface needn't have this form. Its lattice is r²SCAN+rVV10's, from our DFT code. Its free atoms were relaxed in r²SCAN in VASP, to a largest force of 0.04 eV/Å.", "threshold_in_r²SCAN": {"eV": 6.72, "between_eV": [6.536, 6.896], "found": "as the middle of those two kicks, to within 2.7%", "the_H_leaves_just_above_it_as": "H", "ratio_to_the_frozen_removal_energy": 1.22, "note": "After a kick of 6.536 eV, H turns back, with any bonds to the slab stretched far or broken. It then still has 0.9 eV of sideways motion, and wasn't followed further, so it might bounce off, and a kick under this threshold remove it in the end."}, "the_kicked_atoms": {"about": "In r²SCAN, before the kick. Bonds are judged by distance, up to 1.25 times the covalent radii's sum, but none is counted between a compound's cations, and only one for an H on a non-metal. Bader's charges scatter by about 0.1 e between like atoms.", "kicked_mass_Da": 1.0, "depth_of_the_H_under_the_highest_atom_Å": 0.0, "bonds_to_the_rest_Å": {"H–O": [0.97]}, "Bader_charges_e": {"the_kicked_H": 0.65, "mean_of_the_atoms_that_hold_it": {"O": -1.44}}, "the_slab's_gap_on_these_k_points_eV": 4.21}, "frozen_removal_energy": {"about": "The energy to take the kicked atoms far away with every atom frozen, theirs and the slab's, as single points on the r²SCAN structure. The slab and the free atoms are each neutral, and each the lowest that a few starting spins led to. The other methods start from r²SCAN's electronic states, and only rVV10 has long-range dispersion. Nothing relaxes, so it's more than a desorption energy.", "eV": {"r²SCAN": 5.5, "r²SCAN+rVV10": 5.53, "PBEsol": 5.68, "RPBE": 5.23, "HSE06": 5.53}, "the_methods": "agree that it costs energy", "spread_eV": 0.45, "spread_%_of_r²SCAN's": 8.1, "moments_in_r²SCAN_μB": {"free H": 1, "the slab that is left": 0.97}}, "trials_in_r²SCAN": [{"kick_eV": 6.536, "outcome": "the H turned back, while still moving fast sideways", "after_fs": 18, "steps_calculated": 45, "highest_rise_Å": 1.77, "gained_by_changes_of_spin_state_eV": 0.01, "drift_of_the_total_energy_%_of_the_kick": 0.3}, {"kick_eV": 6.896, "outcome": "H leaves", "after_fs": 20, "steps_calculated": 49, "highest_rise_Å": 2.55, "kinetic_energy_along_the_normal_eV": 0.17, "binding_that_remains_eV": 0.02, "spare_eV": 0.13, "gained_by_changes_of_spin_state_eV": 0.01, "drift_of_the_total_energy_%_of_the_kick": 0.3}, {"kick_eV": 8.007, "outcome": "H leaves", "after_fs": 13, "steps_calculated": 40, "highest_rise_Å": 2.87, "kinetic_energy_along_the_normal_eV": 1.63, "binding_that_remains_eV": 0.01, "spare_eV": 1.6, "gained_by_changes_of_spin_state_eV": 0.23, "drift_of_the_total_energy_%_of_the_kick": 0.3}], "the_slowest_flight_that_left": {"about": "In r²SCAN, after the kick of 6.896 eV. The rise, the kinetic energy and the pull are along the normal, for the centre of mass of the kicked atoms with any ligands that hung on them, less any that have broken away. Their moment is that within the PAW spheres, which hold only part of it.", "columns": ["fs", "rise_Å", "kinetic_energy_eV", "the_cell's_potential_energy_eV", "pull_back_eV_per_Å", "moment_μB"], "rows": [[1.53, 0.53, 5.39, 1.41, 4.92, 0.0], [3.38, 1.04, 2.72, 3.6, 5.07, 0.0], [6.3, 1.54, 0.88, 4.96, 2.28, 0.27], [11.68, 2.04, 0.26, 5.43, 0.4, 0.36], [19.29, 2.51, 0.18, 5.57, 0.06, 0.38]], "hardest_pull_eV_per_Å": 5.35, "at_a_rise_of_Å": 0.79, "as_H_comes_clear": {"angle_from_the_normal_deg": 68, "kinetic_energy_of_its_sideways_motion_eV": 1.02, "kinetic_energy_of_the_slab_eV": 0.15, "largest_move_of_an_atom_of_the_slab_Å": 0.23}}, "least_energy_of_a_particle_that_could_give_the_kick": {"about": "By the kinematics of one elastic head-on collision, from the r²SCAN threshold. They hold only for one direct hit from behind the atom, as by an electron that has crossed a thin foil, and aren't thresholds for a plasma's ions.", "an_ion_eV": {"He": 10.4, "Ne": 37.1, "Ar": 69.9, "Kr": 143.0, "Xe": 222.0}, "an_electron_keV": 3.08}, "tests_of_the_method": {"The frozen removal energy in r²SCAN on a shifted 2×2 mesh": {"eV": 5.51, "difference_eV": 0.0, "difference_%": 0.0}}, "structure": {"about": "In Å, with atoms counted from 0.", "cell": [[10.363, 0.0, 0.0], [-0.074, 10.699, 0.0], [0.0, 0.0, 25.7]], "symbols": ["Al", "Al", "O", "O", "O", "Al", "O", "Al", "O", "O", "O", "Al", "O", "O", "O", "Al", "O", "Al", "Al", "Al", "Al", "O", "O", "O", "O", "Al", "O", "O", "O", "Al", "O", "Al", "O", "Al", "Al", "O", "O", "O", "O", "Al", "O", "O", "Al", "O", "H", "H", "O", "H", "H", "O", "H", "H", "Al", "Al", "O", "O", "O", "O", "O", "Al", "O", "Al", "Al", "O", "O", "Al", "O", "Al", "Al", "Al", "O", "Al", "O", "O", "Al", "O", "O", "Al", "Al", "O", "Al", "O", "Al", "Al", "Al", "Al", "Al", "O", "O", "O", "O", "O", "O", "O", "H", "O", "O", "O", "O", "O", "H", "O", "O", "H", "O", "H", "H", "H", "H", "O", "H"], "positions": [[1.776, 5.05, 4.104], [1.059, 2.227, 4.485], [7.309, 9.059, 3.923], [9.895, 2.857, 3.856], [2.843, 6.349, 4.106], [8.641, 10.293, 4.097], [2.407, 3.369, 4.13], [9.449, 4.684, 4.081], [7.394, 1.112, 4.008], [9.609, 8.793, 4.656], [0.419, 4.942, 5.326], [3.141, 7.388, 5.432], [5.21, 2.731, 4.013], [3.776, 9.044, 5.201], [1.708, 0.529, 4.281], [8.071, 7.672, 4.858], [9.387, 0.712, 5.424], [8.473, 2.212, 4.85], [3.864, 3.176, 5.336], [5.698, 9.097, 4.78], [2.936, 10.63, 5.5], [1.593, 7.613, 6.329], [4.031, 1.361, 5.509], [7.882, 4.029, 4.639], [8.667, 6.339, 3.703], [10.305, 8.272, 6.16], [9.011, 7.104, 6.36], [6.329, 7.542, 5.528], [4.096, 6.629, 6.674], [0.954, 4.024, 6.782], [0.801, 2.328, 6.245], [0.226, 0.58, 6.739], [2.728, 4.054, 6.619], [5.694, 1.061, 4.626], [6.879, 4.149, 6.114], [1.936, 10.629, 6.955], [9.971, 9.604, 7.252], [5.972, 10.427, 5.972], [5.134, 4.168, 6.174], [5.875, 6.843, 7.183], [7.274, 5.504, 7.122], [7.605, 2.534, 6.503], [4.009, 4.947, 7.604], [0.467, 5.129, 2.828], [0.559, 4.656, 2.0], [9.216, 6.821, 3.071], [5.081, 10.394, 3.52], [5.632, 10.403, 2.731], [5.85, 3.325, 3.611], [9.748, 10.666, 2.761], [9.607, 0.713, 2.198], [1.074, 0.032, 3.696], [8.956, 5.981, 7.775], [1.765, 7.215, 8.047], [10.018, 4.48, 7.887], [5.203, 5.759, 8.67], [2.46, 5.697, 8.551], [9.821, 1.3, 8.269], [0.067, 7.073, 8.519], [5.991, 10.047, 7.668], [4.19, 3.154, 8.427], [10.236, 4.344, 9.684], [2.731, 10.361, 8.5], [8.693, 5.621, 9.681], [2.452, 8.637, 8.893], [9.071, 9.98, 8.777], [6.174, 8.338, 8.212], [8.015, 1.761, 8.028], [6.189, 2.71, 10.629], [0.456, 1.641, 9.919], [4.529, 10.519, 8.612], [4.953, 5.639, 10.413], [2.111, 11.677, 9.478], [6.902, 2.497, 9.091], [3.187, 2.659, 9.825], [3.625, 4.252, 10.706], [8.567, 8.462, 9.656], [6.815, 8.319, 9.896], [2.692, 8.326, 10.664], [7.605, 0.015, 8.192], [8.757, 2.816, 12.074], [-0.759, 2.921, 10.558], [2.329, 5.338, 10.291], [4.835, -0.012, 10.434], [7.894, 10.787, 11.351], [9.896, 7.117, 10.277], [7.605, 5.667, 11.143], [1.176, 12.147, 11.724], [11.012, 5.619, 10.701], [3.394, 6.731, 10.854], [3.618, -0.977, 11.173], [7.364, 1.78, 11.715], [8.403, 4.527, 12.443], [8.843, 6.946, 11.828], [1.818, 11.427, 11.833], [1.45, 3.31, 9.576], [9.709, 2.012, 13.292], [4.67, 1.737, 10.699], [6.252, 4.439, 11.035], [6.313, 6.916, 10.824], [5.116, 2.845, 8.391], [9.423, 10.834, 10.392], [0.872, 8.296, 11.032], [0.472, 9.166, 11.207], [6.417, 9.962, 10.638], [10.995, 1.572, 12.516], [9.272, 11.916, 13.703], [8.615, 7.781, 12.269], [9.116, 5.043, 12.85], [8.293, 9.898, 12.799], [7.6, 9.724, 13.444]], "held_atoms": [0, 1, 2, 3, 4, 5, 6, 7, 8, 9, 10, 11, 12, 13, 14, 15, 16, 17, 18, 19, 20, 21, 22, 23, 24, 25, 26, 27, 28, 29, 30, 31, 32, 33, 34, 35, 36, 37, 38, 39, 40, 41, 42, 43, 44, 45, 46, 47, 48, 49, 50, 51], "kicked_atoms": [106], "direction_of_the_kick": [0, 0, 1], "moves_of_over_0.2_Å_by_the_end_of_the_trial_at_6.896_eV": {"O 96": [-0.04, -0.09, 0.2], "H 106": [0.76, 2.28, 2.55]}}, "run_times": ["r²SCAN relaxation in VASP (111 atoms): 593 s on 32 vCPUs (Intel Xeon).", "single point in VASP (r²SCAN), 6 runs (110 to 111 atoms): 88 to 526 s each on 32 vCPUs (AMD EPYC, Intel Xeon).", "single points of a free atom or molecule in VASP, in several spin states (r²SCAN) (1 atoms): 19 s on 16 vCPUs (Intel Xeon).", "a leg of a r²SCAN trajectory in VASP, 3 runs (111 atoms): 2,356 to 3,487 s each on 32 vCPUs (AMD EPYC, Intel Xeon).", "single points in VASP (r²SCAN, r²SCAN+rVV10, PBEsol, RPBE), 2 runs (110 to 111 atoms): 105 to 513 s each on 32 vCPUs (AMD EPYC, Intel Xeon).", "single points of a free atom or molecule in VASP, in several spin states (r²SCAN, r²SCAN+rVV10, PBEsol, RPBE) (1 atoms): 44 s on 16 vCPUs (Intel Xeon).", "r²SCAN single point in VASP, with Bader's charges by critic2 (111 atoms): 79 s on 32 vCPUs (Intel Xeon).", "single points in VASP (r²SCAN, HSE06), 2 runs (110 to 111 atoms): 393 to 724 s each on 32 vCPUs (AMD EPYC).", "single points of a free atom or molecule in VASP, in several spin states (r²SCAN, HSE06) (1 atoms): 64 s on 16 vCPUs (AMD EPYC)."]}